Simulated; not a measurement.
{"formula": "Ag6BrF7", "space_group": "R3", "property": "Bader charges", "method": {"name": "r²SCAN, with Bader's analysis of the density", "program": "our DFT code", "known_error": "In our tests on over 100 crystals, our DFT code's and VASP's mean charges of an element differed by 0.01 e in the median, and by about 0.3 e at most, in perchlorates, where our DFT code's match a calculation with all the electrons."}, "notes": ["Sites are numbered by element in the order of the structure's list, and are given only where an element's atoms differ by 0.05 e or more.", "A Bader charge is not an oxidation state: in a salt it's usually smaller, and in an alloy it also counts how the atoms share the space.", "Our own script averages the atoms' charges, and gives any maximum of the density on a bond between two like atoms of a non-metal or metalloid to those atoms.", "The remaining notes are on the crystal's structure and ground state.", "r²SCAN puts Cu's and Ag's filled d levels too high, so such a compound's gap is typically 1 to 2 eV too narrow, and can close."], "caution": "The crystal's structure or ground state is in some doubt; see the notes after the results.", "structure": {"cell": {"a": 7.049, "c": 15.51}, "sites": [["Ag", "9b", 0.0052, 0.3138, 0], ["Ag", "9b", -0.001, 0.6459, 0.1808], ["Br", "3a", 0, 0, 0.6004], ["F", "3a", 0, 0, 0.9546], ["F", "9b", 0.0153, 0.7559, 0.3605], ["F", "9b", 0.0498, 0.36, 0.8234]], "relaxed_in": "r²SCAN", "starting_structure": "a calculated one from the Alexandria database"}, "values": {"mean_charges_e": {"Ag": 0.88, "Br": -0.23, "F": -0.72}, "charges_of_unlike_sites_e": {"Ag1": 0.93, "Ag2": 0.82, "F1": -0.7, "F2": -0.69, "F3": -0.74}, "mean_basin_volumes_Å3": {"Ag": 17.8, "Br": 22.0, "F": 13.4}}, "ground_state": {"method": "r²SCAN", "program": "our DFT code", "energy_above_hull_meV_per_atom": 43, "magnetic_order": "none"}, "notes_on_the_results": {"notes": ["The remaining notes are on the crystal's structure and ground state.", "Started from a learned potential's guess instead, DFT relaxes the crystal into another form, with space group P1 and 16.29 Å³ per atom, which is 10 meV per atom lower, and which the energy above the hull doesn't count."]}, "run_times": {"this_property": ["Our DFT code, r²SCAN single point with Bader charges (14 atoms, 162 k-points): 29 s on 4 vCPUs (Intel Xeon)."]}}